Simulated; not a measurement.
{"title": "Selective deposition: the packing of a layer of PhCOOH [benzoic acid] on bare W(110)", "series": [{"series": "Selective deposition: a layer of PhCOOH [benzoic acid] on each surface", "what_changes": "the surface"}, {"series": "Selective deposition: a layer of each inhibitor on bare W(110)", "what_changes": "the inhibitor"}], "layer": "a layer of C₇H₅O₂ from PhCOOH, held by O–W and C–W bonds", "equation": "PhCOOH → C₇H₅O₂* + ½ H₂", "notation": "A star marks what is bound to the surface.", "method": {"slab": "The slab was cut from the bulk crystal, with 4 atomic layers. The lowest 2 are held at the bulk's places. Its pattern was then repeated in a wider cell. For this record DFT relaxed all but the 42 held atoms of the slab's 84 (W₈₄), in a periodic cell of 12.94 by 12.94 Å at 118° (1.48 nm²) that is 27.5 Å high.", "dft": "Plane-wave PAW DFT, with a cutoff of 540 eV (around which the plane waves fade out), a 2×2 mesh of k-points shifted from Γ by 0.5 and 0.5 of a step, Gaussian smearing of 0.2 eV and a dipole correction. Each gas is one molecule in a box, at the same cutoff. Structures were converged on r²SCAN+rVV10's own forces, nearly always to 0.04 eV/Å, and to 0.1 unless a doubt says otherwise, by our optimiser, in which a learned potential only chooses the next point. Each energy is then a single point with a search for lower electronic states, magnetic ones included. The values in optB88-vdW, rev-vdW-DF2 and RPBE are such single points on r²SCAN+rVV10's structures, and not those methods' own minima or saddles. RPBE has no dispersion term, so can put a state that dispersion binds, as it does a large adsorbed molecule, far too high.", "form": "Its form is the product of a first reaction on the clean face: scission of its O–H bond. Our rule on r²SCAN+rVV10's rates picked it as the likeliest to last, of the forms that were calculated. The hydrogen that it leaves on the face is taken to go as H₂, with no barrier calculated. The fragment may well go on to lose more, which this layer leaves out.", "search": "Molecules were added one at a time, from 405 starts in all, which the potential PET-MAD (PET-MAD-S 1.6, learned from r²SCAN without spin), with D3(BJ) added, relaxed and ranked. The molecules could change their sites, and evenly spaced starts were tried too. The best were also annealed from 450 K with a second learned potential. At each listed coverage DFT took a few steps from the best few of each search, and relaxed the lowest. A lower packing may exist."}, "known_errors": ["This method's transition states missed our check against measurements: r²SCAN+rVV10 put 18 of 19, mostly of small molecules on silicon and metals, lower against the gas than experiments do, and was off by 0.38 eV on average (76% of their mean size, or 3.7 decades in a rate at 250 °C), and rev-vdW-DF2 by 0.30 eV (59%). A second check judged r²SCAN+rVV10's mean errors by pass marks that we fixed beforehand. Its measurements are mostly of small molecules, and its desorptions mostly of weakly bound ones, near 200 K. The 55 free-energy barriers to desorption from metals were 22% off, mostly too high, which passes, but is no better than guessing one value for all (rev-vdW-DF2 was 30% off, mostly too low, and misses). Without Au and Ag r²SCAN+rVV10's error is 32%, which would miss. The 31 on bare oxides and graphite were 18% off, which passes (rev-vdW-DF2 was 29% off, and misses). The 20 prefactors of desorption were 1.5 decades off, mostly too high, which only just passes, but is no better than guessing one value for all. The 16 free-energy barriers to a first reaction on metals were 26% off, mostly too low, which misses (rev-vdW-DF2 was 26% off, mostly too low, and misses). The 14 free-energy barriers to a layer's decomposition on metals were 51% off, mostly too high, which misses, and is no better than guessing one value for all (rev-vdW-DF2 was 50% off, and misses). The worst was four times too high, in a perfect layer that left its fragments no free site, and 3 more layers gave no value. The 10 chances that a precursor reacts at a collision were 4.2 decades off, too high in 8, which misses, and is no better than guessing one value for all (rev-vdW-DF2 was 4.0 decades off, too high in 8, and misses). About half of those references are our estimates from the dose that saturates a face, whereas the calculation is for its best site. The 12 chances that H₂ or CH₄ reacts at a collision with a metal were 1.6 decades off, too high in 12, which passes (rev-vdW-DF2 was 1.0 decades off, too high in 10, and passes). The 43 full layers' densities were 27% off, which misses. On metals the outcome was right for 42 of 43 molecules that react on heating, and 18 of 27 that leave whole, which misses. Another 5 of its slowest cases hadn't ended. No rate was checked for a precursor of Mo, Ru or Hf, on a native oxide, or for any precursor on a layer.", "Of 30 random early layers that were searched again, twice as hard and from another seed, 28 (nine on conductors) were compared in r²SCAN+rVV10, as the other two had since been given another form. The full layer's count changed in 10 (36%), by one molecule in seven and by two in three, so its density is rough. At the same coverage the mean energy of adding moved by 0.05 eV on average (4% of its mean size), either way. The first molecule's moved by over 0.1 eV in five, and by 0.69 eV (32%) at most.", "Every molecule takes one form, that of the first on the clean face, and counts only if it lies about as close to the face as that. Later reactions, such as further bonds to the face or cross-links, are left out, as are the barriers to adding each molecule. The cell holds a whole number of molecules, so the density comes in steps of 0.67 per nm². A real layer has disorder and gaps that so small a cell can't show.", "Energies are electronic ones, extrapolated to no smearing, with no zero-point, thermal or entropy terms and no spin–orbit coupling. They hold for this slab and coverage, and the slab's size wasn't varied for this case.", "These are calculated steps on ideal slabs, and no forecast of whether or where a film grows, even where the methods agree. A rule that we built on such steps called 22 of 50 published cases of selective deposition rightly (44%), where always saying “no selectivity” gets 25."], "coverages": {"about": "An energy of adding is the equation's, for each molecule that was added since the row before, and is negative where that is favourable. Heights are those of each molecule's top atom above the clean face's four highest heavy atoms. The hidden share and the widest opening (a circle's diameter) are of the molecules' van der Waals spheres, seen from straight above. The spacing is the mean distance to the nearest molecule's foot. Charges are Bader's, for each molecule's largest fragment. All but the energies are r²SCAN+rVV10's.", "in_order": [{"molecules": 0, "per_nm2": 0.0, "dipole_e_Å": 0.07, "work_function_eV": 4.96}, {"molecules": 1, "per_nm2": 0.7, "energy_of_adding_eV": {"r²SCAN+rVV10": -4.4, "rev-vdW-DF2": -3.9, "optB88-vdW": -3.66, "RPBE": -1.72}, "bonds_to_the_face": {"O–W": {"for_each_molecule": 2.0, "mean_Å": 2.03}, "C–W": {"for_each_molecule": 12.0, "mean_Å": 2.46}}, "heights_Å": [2.9], "spacing_Å": 12.9, "hidden_share": 0.3, "widest_opening_Å": 7.3, "charge_e": -2.16, "dipole_e_Å": 0.42, "work_function_eV": 4.52}, {"molecules": 2, "per_nm2": 1.3, "bonds_to_the_face": {"O–W": {"for_each_molecule": 2.0, "mean_Å": 2.03}, "C–W": {"for_each_molecule": 12.0, "mean_Å": 2.45}}, "heights_Å": [2.9, 2.9], "spacing_Å": 6.7, "hidden_share": 0.59, "widest_opening_Å": 6.5, "charge_e": -2.22, "dipole_e_Å": 0.62, "work_function_eV": 4.29}, {"molecules": 3, "per_nm2": 2.0, "is": "the full layer", "bonds_to_the_face": {"O–W": {"for_each_molecule": 2.0, "mean_Å": 2.04}, "C–W": {"for_each_molecule": 11.7, "mean_Å": 2.44}}, "heights_Å": [2.8, 2.9, 2.9], "spacing_Å": 6.6, "hidden_share": 0.88, "widest_opening_Å": 1.3, "charge_e": -2.21, "dipole_e_Å": 0.73, "work_function_eV": 4.17}, {"molecules": 4, "per_nm2": 2.7, "is": "one more than the full layer", "bonds_to_the_face": {"O–W": {"for_each_molecule": 2.2, "mean_Å": 2.11}, "C–W": {"for_each_molecule": 9.0, "mean_Å": 2.45}}, "heights_Å": [2.8, 2.9, 2.9, 8.0], "spacing_Å": 4.4, "hidden_share": 0.94, "widest_opening_Å": 1.1, "charge_e": -1.8, "dipole_e_Å": 1.14, "work_function_eV": 3.65}]}, "full_layer": {"criterion": "By our own criterion the layer is full once further molecules would each gain over 2.0 eV less than the first, on average. That is, roughly and within bounds of our own, how much more weakly a molecule could bind and still be taken up and stay at 200 °C.", "molecules": 3, "per_nm2": 2.0, "count_by_each_method_among_the_listed_coverages": {"r²SCAN+rVV10": 3, "rev-vdW-DF2": 3, "optB88-vdW": 3, "RPBE": 3}}, "values": [{"quantity": "the energy of adding the first molecule", "eV": {"r²SCAN+rVV10": -4.4, "rev-vdW-DF2": -3.9, "optB88-vdW": -3.66, "RPBE": -1.72}, "agreement": "The slab's 3 methods with dispersion agree on the sign, and span 0.74 eV, or 17% of r²SCAN+rVV10's value. RPBE, without dispersion, has the same sign as r²SCAN+rVV10."}, {"quantity": "the mean energy of adding a molecule, up to the full layer", "eV": {"r²SCAN+rVV10": -4.64, "rev-vdW-DF2": -4.13, "optB88-vdW": -3.9, "RPBE": -1.75}, "agreement": "The slab's 3 methods with dispersion agree on the sign, and span 0.74 eV, or 16% of r²SCAN+rVV10's value. RPBE, without dispersion, has the same sign as r²SCAN+rVV10."}], "notes": ["On a 3×3 mesh of k-points, r²SCAN+rVV10 moves the first molecule's energy by -0.09 eV (2%).", "On a 3×3 mesh of k-points, r²SCAN+rVV10 moves the full layer's mean energy by -0.01 eV (0%)."], "structure": {"about": "The full layer as r²SCAN+rVV10 relaxed it, in Å, without the hydrogens on carbon. The vacuum lies along +z.", "cell_in_the_plane": [[12.94, 0.0], [-5.99, 11.47]], "molecules": ["O -3.72 7.51 14.69; C -5.06 7.46 14.61; O -5.63 6.27 14.75; C -5.83 8.69 14.81; C -7.28 8.68 14.59; C -8.07 9.90 14.87; C -7.35 11.15 14.89; C -5.91 11.22 14.89; C -5.17 9.97 14.66", "O -0.44 3.13 14.76; C -1.08 4.32 14.64; O -2.43 4.34 14.76; C -0.33 5.55 14.84; C -1.00 6.84 14.83; C -0.27 8.07 14.90; C 1.16 8.02 14.62; C 1.88 6.77 14.90; C 1.12 5.55 14.83", "O 2.76 1.19 14.75; C 3.55 2.25 14.61; O 2.97 3.45 14.69; C 4.99 2.13 14.81; C 5.82 3.30 14.66; C 7.27 3.23 14.89; C 7.88 1.92 14.89; C 7.10 0.71 14.87; C 5.66 0.84 14.59"], "atoms_of_the_face_that_they_are_bonded_to": "W 2.40 3.80 12.73; W 2.14 6.53 12.73; W -0.61 8.20 12.73; W -0.80 10.90 12.61; W 5.06 2.17 12.64; W 4.63 7.62 12.61; W 1.94 9.30 12.63; W 7.72 0.54 12.72; W 7.57 3.30 12.74; W 7.29 6.01 12.73; W 4.44 10.37 12.72; W 10.06 4.38 12.79; W -3.15 7.16 12.73; W 7.12 8.77 12.64; W 0.00 0.04 12.74; W -0.19 2.75 12.79; W -0.38 5.47 12.64; W 2.53 1.06 12.73"}, "run_times": ["search for a layer's packing with the learned potential PET-MAD and D3(BJ), 9 runs (98 to 210 atoms): 303 to 1,031 s each on 32 vCPUs (Intel Xeon).", "r²SCAN+rVV10 relaxation, with the learned potential PET-MAD choosing the steps, 3 runs (84 to 112 atoms): 123 to 385 s each on 16 vCPUs (AMD EPYC, Intel Xeon).", "r²SCAN+rVV10 single point, with a search for lower electronic states, 12 runs (84 to 210 atoms): 960 to 7,121 s each on 16 vCPUs (AMD EPYC, Intel Xeon).", "anneals by molecular dynamics, and relaxations with a learned potential, and not DFT, 9 runs (98 to 210 atoms): 138 to 180 s each on one shared H100.", "r²SCAN+rVV10 start of a relaxation, with the learned potential PET-MAD choosing the steps, 45 runs (98 to 210 atoms): 122 to 1,464 s each on 16 vCPUs (AMD EPYC, Intel Xeon).", "r²SCAN+rVV10 relaxation of a molecule in the DFT code, with the learned potential PET-MAD choosing the steps, 2 runs (2 to 15 atoms): 11 to 28 s each on 8 vCPUs (AMD EPYC).", "r²SCAN+rVV10 single point of a molecule in the DFT code, with a search for lower electronic states, 2 runs (2 to 15 atoms): 20 to 41 s each on 8 vCPUs (AMD EPYC).", "search for a layer's weakest molecule with the learned potential PET-MAD and D3(BJ) (126 atoms): 31 s on 16 vCPUs (Intel Xeon).", "rev-vdW-DF2 single point, with a search for lower electronic states, 6 runs (84 to 140 atoms): 451 to 1,637 s each on 16 vCPUs (AMD EPYC, Intel Xeon).", "optB88-vdW single point, with a search for lower electronic states, 6 runs (84 to 140 atoms): 527 to 815 s each on 16 vCPUs (AMD EPYC, Intel Xeon).", "RPBE single point, with a search for lower electronic states, 6 runs (84 to 140 atoms): 439 to 1,407 s each on 16 vCPUs (AMD EPYC, Intel Xeon).", "rev-vdW-DF2 single point of a molecule in the DFT code, with a search for lower electronic states, 2 runs (2 to 15 atoms): 18 to 83 s each on 8 vCPUs (AMD EPYC, Intel Xeon).", "optB88-vdW single point of a molecule in the DFT code, with a search for lower electronic states, 2 runs (2 to 15 atoms): 16 to 86 s each on 8 vCPUs (AMD EPYC, Intel Xeon).", "RPBE single point of a molecule in the DFT code, with a search for lower electronic states, 2 runs (2 to 15 atoms): 9 to 48 s each on 8 vCPUs (AMD EPYC, Intel Xeon).", "r²SCAN+rVV10 single point, with a search for lower electronic states, 3 runs (84 to 126 atoms): 660 to 813 s each on 32 vCPUs (AMD EPYC)."]}